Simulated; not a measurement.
{"formula": "KCr(CO3)2", "space_group": "R-3", "property": "magnetic ground state among collinear orders", "method": {"name": "r²SCAN+U (U = 1 eV on Cr)", "program": "dft", "known_error": "On oxides and halides with a U in our tests, it told rightly whether a magnet has a net moment or is an antiferromagnet in 158 of 184, missed measured ordered moments by 0.3 μB on average, and gave an order to 10 of 11 that really have none. Its competing phases and elements may have used any of our builds. Put on one zero, their energies agreed within 0.13 meV per atom in nine of ten, but about one magnetic run in fifty ended in another state."}, "notes": ["The moments are spins alone, and a site's is that within a sphere whose radius is about 0.4 of its atom's shortest bond.", "In our tests on oxides, the gap in r²SCAN with a U missed measured ones by 0.5 eV on average, and was about as often too wide as too narrow."], "caution": "Some of these results are doubtful; see the notes after them.", "structure": {"cell": {"a": 4.78, "c": 18.161}, "sites": [["K", "3a", 0, 0, 0], ["Cr", "3b", 0, 0, 0.5], ["C", "6c", 0, 0, 0.2272], ["O", "18f", 0.0442, 0.4252, 0.896]], "relaxed_in": "r²SCAN+U (U = 1 eV on Cr)", "starting_structure": "a calculated one, made by putting other elements into a structure from the Materials Project or the Crystallography Open Database and relaxing it with the learned potential PET-OMat"}, "values": {"magnetic_order": "ferromagnetic", "kind_of_order_is_decided_in_this_method": false, "net_moment_μB_per_formula_unit": 3.0, "magnetisation_T": 0.29, "site_moments_μB": {"Cr": 2.47}, "list_of_orders": [{"order": "spins opposed in none of the Cr–Cr pairs at 4.78 Å and half at 6.65 Å", "energy_meV_per_magnetic_atom": 0.0}, {"order": "spins opposed in none of the Cr–Cr pairs at 4.78 Å and all at 6.65 Å", "energy_meV_per_magnetic_atom": 0.0}, {"order": "parallel spins", "energy_meV_per_magnetic_atom": 0}, {"order": "spins opposed in 1/3 of the Cr–Cr pairs at 4.78 Å and 5/6 at 6.65 Å", "energy_meV_per_magnetic_atom": 2.5}]}, "ground_state": {"method": "r²SCAN+U", "program": "dft", "energy_above_hull_meV_per_atom": 0}, "notes_on_the_results": {"notes": ["By their coarse meshes of k-points, the list's energies can be several meV off.", "The magnetic order is undecided, since the lowest states are too close to rank with confidence. One of them has opposed spins and no net moment, and the values are for another.", "This is the lowest state found from seven collinear starts. The list's distances and energies, per Cr, are from rougher runs with fewer k-points, on the structure relaxed from parallel spins. With the full k-points, and relaxed only where that promised a gain, the best other state lies within 0.1 meV per Cr of it. In the rougher runs, an opposed order at +2.5 meV per Cr has a gap in r²SCAN+U that is 0.10 eV wider than parallel spins'. The list leaves out further states, from +5.2 up."]}}